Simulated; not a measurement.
{"formula": "TaRh6Zn5", "space_group": "Cmmm", "property": "optical response and colour of a metal", "method": {"name": "r²SCAN", "program": "dft", "known_error": "In our tests on 21 metals, its reflectance near 633 nm missed the measured one by 4 percentage points in the median, but by 19 to 28 in copper, TiN and AuAl₂, and in an earlier test by 38 in VN."}, "notes": ["The spectrum is that of independent particles, without local fields or spin–orbit coupling. The free electrons' damping isn't calculated, but taken as 0.1 eV. The transitions between bands are smeared by 0.1 eV, and their lifetimes, which would smooth peaks and dips, are left out.", "A reflectance is a flat surface's at normal incidence, and the colour is that of its mirror reflection in daylight. They and ε are means over polarisations. The film is free-standing and has that mean ε, and the sunlight is AM1.5G. The sphere is far smaller than the wavelength, and a value for a range is a mean over photon energy.", "The lowest plasmon is taken as the first energy at which ε₁ rises through zero with an ε₂ under 2, or under 5 if that zero is sharp. The strongest peak of energy loss can lie far higher. Over 8 eV ε₁ often grazes zero, so the plasmon can be many eV wide, and another zero could have counted. Its energy hasn't been tested against measurement."], "structure": {"cell": {"a": 4.271, "b": 12.729, "c": 6.044}, "sites": [["Ta", "2a", 0, 0, 0], ["Rh", "4l", 0, 0.5, 0.2523], ["Rh", "8n", 0, 0.1665, 0.2512], ["Zn", "2d", 0, 0, 0.5], ["Zn", "4i", 0, 0.3319, 0], ["Zn", "4j", 0, 0.3337, 0.5]], "relaxed_in": "r²SCAN", "starting_structure": "a calculated one from the Alexandria database"}, "values": {"unscreened_plasma_energy_of_free_electrons_eV": 4.21, "least_unscreened_plasma_energy_over_polarisations_eV": 3.8, "polarisation_of_plasmon_and_onset": "along a", "lowest_plasmon_eV": 14.3, "interband_onset_eV": null, "reflectance_percent": {"450 nm": 52, "550 nm": 50, "633 nm": 51, "650 nm": 52}, "permittivity_at_633_nm": {"ε1": 3.5, "ε2": 21}, "interband_ε2": {"0.5 eV": 58, "0.75 eV": 32, "1 eV": 26, "1.25 eV": 25, "1.5 eV": 22, "2 eV": 20, "3 eV": 18, "5 eV": 8.5}, "colour_CIELAB": {"L*": 76, "a*": 1, "b*": -2, "C*": 2}, "sunlight_absorbed_by_an_opaque_piece_percent": 44, "daylight_through_a_10_nm_film_percent": 23, "width_of_hyperbolic_range_eV": 0.0, "absorption_of_a_small_sphere_in_water_um2_per_um3": {"400 to 700 nm": 12, "700 to 1350 nm": 5.8}, "mean_interband_ε2_from_800_to_2500_nm": 30}, "ground_state": {"method": "r²SCAN", "program": "dft", "energy_above_hull_meV_per_atom": 0, "magnetic_order": "none"}, "notes_on_the_results": {"notes": ["The free electrons' plasma energy is 4.21 eV (4.9 along a, 3.8 along b and 3.8 along c). The plasmon is given for light polarised along a, where the crystal conducts best. That polarisation's ε₁ first rises through zero at 1.08 eV, but with an ε₂ of 23 that is too damped to count as a plasmon. The lowest zero that is sharp, or has little loss, is the plasmon at 14.30 eV.", "For light polarised along a, the ε₂ of the transitions between bands is already over 1 at 0.3 eV, the lowest energy that is looked at, so no onset is given. A clear window, in which it stays under 1 just above the plasmon, is looked for only where the plasmon lies under 5 eV.", "At 633 nm, depending on the polarisation, it reflects 50% along a, 55% along b and 49% along c, a contrast of 6 points.", "The absorption of a small sphere of it in water has no strong, clear peak between 0.5 and 5 eV, but rises to 56 μm² per μm³ by 5 eV. The sphere's plasmon needs ε₁ near −3.5 and a small ε₂.", "From 1.09 eV to 1.41 eV, ε₁ is negative for one polarisation and positive for another, and that is the widest of several such stretches. But to count as hyperbolic it has to be larger in size than ε₂ in both, and no such range is 0.05 eV wide. Within that stretch it comes nearest at 1.20 eV, where ε is 3.1 + 26i along a, 1.4 + 24i along b and −4.3 + 31i along c."]}, "run_times": {"this_property": ["r²SCAN single point with independent-particle optics (12 atoms, 360 k-points, 180-point k-mesh for the optics, 176 bands, k·p interpolation between the k-points): 2.6 min on 4 vCPUs (AMD EPYC)."]}}